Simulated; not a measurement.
{"formula": "Cu2ZrSn2S5", "space_group": "C2/m", "property": "electric field gradients and quadrupole couplings", "method": {"name": "r²SCAN", "program": "dft", "known_error": "In our tests on 74 crystals, 83 quadrupole couplings of various elements lay typically 10% from the measured ones, and within 25% four times in five, though small ones can be far off."}, "notes": ["The gradients are for atoms at rest. Vzz is the tensor's principal value of largest size. A coupling is the size of eQVzz/h, for the isotope's tabulated quadrupole moment Q (Stone, IAEA, INDC(NDS)-0833, 2021). A site's number counts its element's sites in the structure's order.", "Spin–orbit coupling is left out, which can move the gradients at and beside Sn. In our tests it moved some heavy elements' by next to nothing, and Bi's in Bi₂Se₃ by over half.", "The remaining notes are on the crystal's structure and ground state.", "r²SCAN puts Cu's and Ag's filled d levels too high, so such a compound's gap is typically 0.6 to 1.1 eV too narrow, and can close."], "values": {"sites": {"Cu": {"Vzz_1e21_V_per_m2": 1.15, "asymmetry": 0.8, "Vzz_axis": "along b", "isotope": "63Cu", "quadrupole_coupling_size_MHz": 6.11, "highest_NQR_line_MHz": 3.36}, "Zr": {"Vzz_1e21_V_per_m2": 5.82, "asymmetry": 0.29, "isotope": "91Zr", "quadrupole_coupling_size_MHz": 24.8, "highest_NQR_line_MHz": 7.31}, "Sn": {"Vzz_1e21_V_per_m2": 2.9, "asymmetry": 0.27}, "S1": {"Vzz_1e21_V_per_m2": 3.12, "asymmetry": 0.8, "isotope": "33S", "quadrupole_coupling_size_MHz": 5.23, "highest_NQR_line_MHz": 2.88}, "S2": {"Vzz_1e21_V_per_m2": -1.95, "asymmetry": 0.02, "isotope": "33S", "quadrupole_coupling_size_MHz": 3.27, "highest_NQR_line_MHz": 1.63}, "S3": {"Vzz_1e21_V_per_m2": 6.06, "asymmetry": 0.29, "isotope": "33S", "quadrupole_coupling_size_MHz": 10.2, "highest_NQR_line_MHz": 5.15}}}, "structure": {"cell": {"a": 13.517, "b": 3.817, "c": 9.175, "beta": 119.58}, "sites": [["Cu", "4i", 0.4596, 0, 0.7171], ["Zr", "2a", 0, 0, 0], ["Sn", "4i", 0.1786, 0, 0.6498], ["S", "2d", 0, 0.5, 0.5], ["S", "4i", 0.152, 0, 0.3252], ["S", "4i", 0.3819, 0, 0.0329]], "relaxed_in": "r²SCAN", "starting_structure": "a calculated one, made by putting other elements into a structure from the Materials Project or the Crystallography Open Database and relaxing it with the learned potential PET-OMat"}, "ground_state": {"method": "r²SCAN", "program": "dft", "energy_above_hull_meV_per_atom": 52, "magnetic_order": "none"}, "notes_on_the_results": {"notes": ["By Löwdin's projections, Cu's d orbitals hold 9.75 electrons, and dxy + dx²−y² − (dxz + dyz)/2 − dz² is −0.01, with z along the axis of Vzz. These counts move charge from anions to cations, so they compare only between sites with like neighbours, and to about 0.03 electron. A positive imbalance makes Vzz more positive, but uneven p orbitals, which aren't counted, often outweigh it."]}, "run_times": {"this_property": ["r²SCAN single point with electric field gradients (10 atoms, 200 k-points): 17 s on 4 vCPUs (AMD EPYC).", "r²SCAN single point (10 atoms, 200 k-points): 22 s on 4 vCPUs (AMD EPYC).", "Together these used 2.6 vCPU-minutes."]}}